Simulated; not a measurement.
{"material": "amorphous C₉₅H₅ at 3.389 g/cm³", "nominal_atomic_percent": {"C": 95.0, "H": 5.0}, "how_its_cells_were_made": "Learned potentials (NEPs) cooled 6 melts of about 104 atoms (starting temperature 4000 K) at 35 to 560 K/ps, at the stated density. Of several coolings of each, the amorphous one of lowest energy was annealed by the learned potential PET-MAD. The amorphous ones were 6 from NEP89. VASP, in r²SCAN+rVV10 without spin, then relaxed each glass's atoms at 0 K. Springs hindered gas molecules from forming while it was hot. The density is an input. So fast a quench leaves far more dangling bonds than a real film has, and the composition may really crystallise or unmix.", "cell": "Number 4 of 6. One cell's values scatter about the glass's.", "atoms_in_the_cell": {"C": 97, "H": 4}, "structure": {"method": "A learned potential's quench, last relaxed in r²SCAN+rVV10 by our DFT code.", "cubic_cell_side_angstrom": 8.305, "positions_angstrom": {"C": [[2.76, 3.44, 4.6], [2.2, 4.34, 0.78], [0.58, 3.78, 7.05], [1.65, 0.35, 5.78], [0.83, 6.18, 5.83], [6.29, 3.71, 4.16], [3.5, 4.18, 7.24], [7.13, 1.54, 4.22], [8.21, 4.22, 1.07], [2.38, 1.04, 4.74], [4.6, 3.72, 2.25], [3.04, 2.22, 5.11], [7.69, 6.26, 6.37], [0.08, 2.15, 2.43], [6.49, 5.7, 5.68], [6.33, 1.13, 6.97], [2.47, 0.29, 3.61], [4.29, 1.2, 1.17], [4.04, 1.95, 6.21], [4.1, 2.28, 2.43], [6.3, 3.96, 7.73], [1.89, 3.48, 3.39], [5.29, 0.03, 7.13], [7.59, 7.93, 1.6], [7.54, 0.61, 6.28], [1.72, 6.05, 7.04], [2.69, 0.02, 6.9], [0.8, 6.69, 8.03], [1.17, 7.39, 5.03], [2.99, 0.34, 1.15], [6.74, 4.19, 5.48], [2.14, 7.3, 3.9], [6.87, 1.65, 0.05], [5.12, 0.22, 3.58], [7.82, 4.43, 7.96], [4.07, 6.56, 5.89], [3.75, 5.82, 4.53], [0.57, 5.0, 5.06], [7.54, 4.12, 3.31], [5.16, 5.62, 6.4], [4.83, 7.84, 5.81], [8.23, 7.74, 4.25], [2.93, 7.03, 1.12], [3.57, 2.66, 7.53], [3.62, 4.72, 1.35], [5.95, 3.43, 1.68], [5.82, 7.88, 4.72], [4.56, 2.23, 0.17], [6.31, 5.86, 1.66], [5.24, 7.48, 0.04], [1.97, 2.87, 1.0], [5.56, 2.17, 6.02], [5.37, 0.16, 1.24], [7.73, 6.01, 7.79], [6.3, 6.27, 0.2], [1.99, 4.6, 7.45], [5.87, 2.24, 4.48], [5.52, 5.25, 7.84], [4.52, 4.32, 6.11], [6.73, 0.76, 1.29], [1.36, 6.6, 1.08], [2.58, 2.42, 2.33], [0.88, 2.32, 7.25], [6.23, 6.41, 4.43], [7.3, 1.43, 2.65], [4.93, 6.31, 2.4], [4.01, 0.54, 6.5], [0.48, 2.94, 3.55], [5.82, 3.55, 6.39], [0.05, 2.4, 4.87], [2.24, 2.13, 7.99], [8.24, 3.82, 5.66], [4.15, 5.13, 0.02], [5.92, 2.85, 0.34], [3.9, 4.33, 4.76], [7.53, 6.57, 3.65], [2.65, 6.03, 3.38], [4.85, 1.56, 3.58], [2.27, 0.94, 2.34], [7.17, 0.25, 4.92], [7.0, 4.45, 1.92], [5.0, 4.3, 3.66], [6.89, 7.02, 2.4], [2.24, 0.65, 8.2], [1.5, 5.0, 3.01], [1.18, 5.11, 1.52], [0.82, 0.28, 0.13], [0.06, 1.75, 0.04], [3.01, 6.85, 6.96], [5.39, 7.68, 2.46], [5.08, 5.78, 3.73], [3.5, 6.07, 2.1], [0.55, 7.81, 1.31], [0.53, 1.43, 6.05], [0.08, 5.27, 3.72], [0.46, 2.7, 1.17], [3.77, 6.65, 8.24]], "H": [[0.28, 0.03, 3.44], [6.22, 2.62, 2.32], [1.19, 0.77, 2.23], [7.81, 8.01, 6.81]]}}, "density": {"method": "It's an input.", "g_per_cm3": 3.39}, "pressure": {"method": "The static pressure at that density, in r²SCAN+rVV10 by our DFT code.", "known_error": "It was within 1.5 GPa of VASP's in 19 films. It depends on the quench, and isn't a prediction of a deposited film's stress.", "caution": "Some of these results are doubtful; see the notes after them.", "gpa": 24.2, "notes_on_the_results": {"caution": ["At this density the quenched network is strongly compressed, so the values below aren't those of a film that is free of stress."]}}, "thermal_conductivity": {"method": "Calculated by the harmonic theory of Allen and Feldman, in r²SCAN+rVV10 without spin, by our plane-wave PAW DFT code. That relaxed the cell's atoms again at its volume, to 0.003 eV/Å, and found its force constants by perturbation theory, at 500 eV and the k-point (¼, ¼, ¼). They were interpolated to 4×4×4 wavevectors. The long-ranged forces of the Born charges are left out in this cell, where the filled and empty levels at that k-point, which may be a defect's, lie within 0.5 eV, and the levels there are smeared by 0.05 eV. A mode's diffusivity sums its couplings to the others by the heat flux, and we gave that sum's delta function a Gaussian's standard deviation of 3.3 meV, which is four spacings of the lower half of the modes. The modes have Bose–Einstein statistics, and the structure is frozen at every temperature. Anharmonicity, the long free paths of sound waves, any electrons' heat and a film's interfaces are left out.", "known_error": "It failed its check, and can read far too low. For 17 films of silicon nitride, silicon and carbon at room temperature, it gave a median 0.7 of the measured value, and 0.4 to 1.0 for eight in ten. It told them apart no better than one constant does. Hydrogenated silicon came out at a third of the measured value, and a bulk diamond-like carbon at under a tenth. Three carbon films read 0.8 to 1.5 at room temperature, and 0.4 to 0.9 at 100 K.", "cautions": ["Some of these results are doubtful; see the notes after them."], "at_300_k_w_per_m_k": 2.6, "along_x_y_and_z_at_300_k_w_per_m_k": [2.51, 2.6, 2.68], "by_temperature_w_per_m_k": {"100 K": 0.473, "150 K": 1.0, "200 K": 1.57, "250 K": 2.11, "300 K": 2.6, "400 K": 3.34, "500 K": 3.85, "600 K": 4.2}, "notes_on_the_results": {"cautions": ["In this cell, halving or doubling the Gaussian changes the value at 300 K by 22%.", "In this cell, halving or doubling the Gaussian changes the value at 100 K by 60%."]}}, "run_times": ["r²SCAN+rVV10 relaxation, perturbation theory and Allen–Feldman sums in our DFT code (101 atoms): 263 s on 16 vCPUs (AMD EPYC)."]}